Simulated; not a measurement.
{"formula": "Na4Mg(SCN)6", "space_group": "P-31c", "property": "orbital make-up of the electronic states", "method": {"name": "r²SCAN, with Löwdin's projections of the states", "program": "our DFT code", "known_error": "In our tests on 61 crystals, our DFT code and VASP agreed within 0.05 eV on a centre and 1 point on a share nine times in ten, but another choice of orbitals often changes a share by 10 to 60% of itself, and typically moves a centre by 0.1 eV, or by 0.3 for an early metal's d and 0.7 for a metal's p."}, "notes": ["Our DFT code projects the states on free atoms' orbitals, made orthogonal by Löwdin's method, and our own script averages over energy, so counts and shares are approximate.", "A shell's centre is the mean energy of the middle 80% of its filled states, over all its element's atoms, and its marks are the means around their 10% and 90% points. Its count includes its share of the bonds, so a formally empty shell has one too.", "What a shell has below the lowest energy that is counted, as in the 2s bands of N, O and F, is left out, so its count can be short.", "Energies are from the valence-band top, and states are counted down to −12 eV. A shell may have gaps between its marks, so its centre is a mean and needn't be a level. Weight in a distant band can pull a mark far out, and the centre too.", "The shares of the highest filled and the lowest empty state are means over any states that are degenerate with them. Those within 0.3 eV can differ, since a flatter band nearby can outweigh that state.", "The rest of the states lies in shells that aren't named, such as most elements' outer s, or in no orbital, as between the atoms. At the lowest empty state it is so large that the named shells are a poor description. Most metals' empty p shells aren't projected on, so their neighbours' counts and shares take in part of that weight.", "The remaining notes are on the crystal's structure and ground state.", "The gap in r²SCAN is typically 20 to 30% too narrow, by our tests."], "values": {"filled_shells": {"C 2p": {"electrons_per_atom": 2.1, "centre_eV": -3.75, "lower_mark_eV": -4.7, "upper_mark_eV": -3.4}, "N 2p": {"electrons_per_atom": 3.8, "centre_eV": -3.09, "lower_mark_eV": -5.5, "upper_mark_eV": -0.3}, "S 3p": {"electrons_per_atom": 4.4, "centre_eV": -1.72, "lower_mark_eV": -5.6, "upper_mark_eV": -0.1}}, "shares_within_0.3_eV_of_the_valence_band_top_percent": {"S 3p": 72, "N 2p": 26, "C 2p": 1, "the rest": 1}, "shares_within_0.3_eV_of_the_conduction_band_bottom_percent": {"C 2p": 40, "N 2p": 23, "S 3p": 10, "the rest": 28}, "shares_of_the_highest_filled_state_percent": {"S 3p": 74, "N 2p": 25, "the rest": 1}, "shares_of_the_lowest_empty_state_percent": {"C 2p": 6, "N 2p": 1, "S 3p": 1, "the rest": 92}}, "structure": {"cell": {"a": 8.609, "c": 13.839}, "sites": [["Na", "2b", 0, 0, 0], ["Na", "2c", "1/3", "2/3", 0.25], ["Na", "4f", "1/3", "2/3", 0.5252], ["Mg", "2d", "2/3", "1/3", 0.25], ["C", "12i", 0.0036, 0.3438, 0.1356], ["N", "12i", 0.1309, 0.4695, 0.6565], ["S", "12i", 0.1608, 0.3529, 0.3918]], "relaxed_in": "r²SCAN", "starting_structure": "a measured one from the Crystallography Open Database"}, "ground_state": {"method": "r²SCAN", "program": "our DFT code", "energy_above_hull_meV_per_atom": 93, "magnetic_order": "none"}, "run_times": {"this_property": ["Our DFT code, r²SCAN single point with density of states (46 atoms, 48 k-points, 256-point k-mesh for the density of states): 63 s on 16 vCPUs (AMD EPYC)."]}}